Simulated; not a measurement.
{"material": "amorphous Y₄₀Sc₂₉La₁₇Zr₁₄ oxide", "family": "amorphous high-κ oxides", "design": {"base": "Y", "second": "Zr", "second_percent": 14, "third": "Sc", "third_percent": 29, "fourth": "La", "fourth_percent": 17, "nitrogen": 0}, "nominal_atomic_percent": {"La": 6.61, "O": 61.09, "Sc": 11.28, "Y": 15.56, "Zr": 5.45}, "method": "The learned potential PET-MAD-S 1.6 cooled 6 melts of about 101 atoms (starting temperature 3600 to 4200 K) at 79 to 260 K/ps, with its pressure corrected to DFT's, to 45% of their starting temperature, and then to 300 K in a few ps. r²SCAN+rVV10 then relaxed each glass's atoms and volume at 0 K. Springs kept the hot anions from pairing. So fast a quench leaves more disorder than a real glass has, and the composition may really crystallise or unmix. VASP then calculated the cells in r²SCAN+rVV10 at one k-point, without spin. A cell counts as relaxed if no force is over 0.15 eV/Å. A learned potential proposes how the ions follow a strain or a field, and directions in which it slides are pinned. That can leave one cell's modulus a fifth too high. The moduli are Voigt's averages, an upper bound. Neighbours are counted within 1.32 times the cation's usual distance to its three nearest anions, and their means are over the cations. The mean bond length averages each kind of bond's median. The formation energy is from the elements' crystals and molecules, whose runs had their own cutoff and k-meshes, with no correction. The electrons' responses are plain r²SCAN's. The spectrum is of independent electrons on a finer mesh, with the empty bands raised by HSE06's shift. Tauc's line is fitted where α is 30,000 to 200,000 per cm, and no gap is given where it ends well below the cells' lowest transitions. The index is at 633 nm, from ε∞ in a finite field, with that spectrum's dispersion.", "check_against_measurements": {"summary": "Against measurements on dense films and bulk glasses of oxides and oxynitrides, this method's mean error, and its root-mean-square error in a change, were: density 1% low and 5% (45 cases); Young's modulus 18% low and 21% (29 cases); index 1% high and 3% (34 cases); dielectric constant κ 3% low and 37% (76 cases); Tauc gap 13% low and 23% (31 cases, and 1 with no value). Over amorphous materials of all sorts, they were 1% high and 2% for 50 bond lengths, and 1% high and 13% for 53 coordination numbers. No formation energy or thermal conductivity was compared.", "properties": {"density": {"bar": "met", "least_change_taken_as_resolved": "12%"}, "Young's modulus": {"bar": "missed, with an error in a change of 21% (23% among films), against a bar of 11% and 64% for predicting no change", "least_change_taken_as_resolved": "26%"}, "refractive index": {"bar": "missed, with an error in a change of 4.1% among films, against a bar of 3.5% and 19% for predicting no change", "least_change_taken_as_resolved": "7%"}, "dielectric constant κ": {"bar": "missed, with an error in a change of 37% (45% among films), against a bar of 15% and 90% for predicting no change", "least_change_taken_as_resolved": "57%"}, "Tauc gap": {"bar": "missed, with an error in a change of 23%, against a bar of 9% and 39% for predicting no change", "least_change_taken_as_resolved": "26%"}, "mean bond length": {"bar": "missed, with an error in a change of 2.7% among films, against a bar of 2% and 22% for predicting no change", "least_change_taken_as_resolved": "4%"}, "mean coordination number": {"bar": "missed, with an error in a change of 13% (15% among films), against a bar of 10% and 69% for predicting no change", "least_change_taken_as_resolved": "17%"}}}, "density_g_per_cm3": {"mean": 5.093, "standard_error": 0.03, "cells": 6}, "youngs_modulus_gpa": {"mean": 115.688, "standard_error": 5.195, "cells": 6}, "refractive_index": {"mean": 2.06, "standard_error": 0.003, "cells": 4}, "static_dielectric_constant": {"mean": 21.019, "standard_error": 0.608, "cells": 4}, "tauc_gap_ev": {"mean": 5.349, "standard_error": 0.065, "cells": 4}, "mean_coordination": {"mean": 6.162, "standard_error": 0.027, "cells": 6}, "mean_bond_length_angstrom": {"mean": 2.252, "standard_error": 0.003, "cells": 6}, "formation_energy_ev_per_atom": {"mean": -3.786, "standard_error": 0.009, "cells": 6}, "reuss_lower_bound_on_youngs_modulus_gpa": 105.342, "neighbours": {"La": {"O": {"number": 6.825, "median_distance_angstrom": 2.48}}, "O": {"La": {"number": 0.74, "median_distance_angstrom": 2.48}, "Sc": {"number": 1.027, "median_distance_angstrom": 2.092}, "Y": {"number": 1.634, "median_distance_angstrom": 2.297}, "Zr": {"number": 0.523, "median_distance_angstrom": 2.103}}, "Sc": {"O": {"number": 5.574, "median_distance_angstrom": 2.092}}, "Y": {"O": {"number": 6.415, "median_distance_angstrom": 2.297}}, "Zr": {"O": {"number": 5.848, "median_distance_angstrom": 2.103}}}, "spectrum": {"note": "Near and below the gap it includes the defect states that so fast a quench leaves.", "photon_energy_ev": [4.3, 4.8, 5.3, 5.8, 6.3, 6.8, 7.3, 7.8, 8.3], "epsilon_2": [0.0, 0.0, 0.03, 0.366, 1.447, 3.102, 4.457, 4.951, 5.001]}, "notes_on_the_results": {"remarks": ["1 of the 6 melts showed Bragg peaks at first, and ended amorphous only when cooled again, faster.", "HSE06's highest filled and lowest empty levels at Γ, which may be a defect's, lie 5.26, 4.86, 5.29, 5.43 eV apart in the cells. It puts the six levels on each side of the gap 1.14 eV further apart, on average, than r²SCAN does.", "Tauc's line is fitted to the cells' mean r²SCAN spectrum of independent electrons, raised by that much, where α is 30,000 to 200,000 cm⁻¹. α first reaches 10,000 cm⁻¹ at 5.50 eV and 100,000 cm⁻¹ at 6.10 eV.", "The cells' own indices are 2.056, 2.063, 2.055, 2.065, and those cells' mean density is 5.130 g/cm³."]}, "run_times": ["melt and quench on the learned potential PET-MAD-S 1.6 (with VASP's single points, to correct its pressure), 6 runs (98 to 103 atoms): 8,145 to 11,873 s each on 4 vCPUs (AMD EPYC).", "r²SCAN+rVV10 relaxation in VASP, 6 runs (98 to 103 atoms): 359 to 1,329 s each on 16 vCPUs (AMD EPYC, Intel Xeon).", "r²SCAN response to a field in VASP, 4 runs (98 to 103 atoms): 2,494 to 3,996 s each on 16 vCPUs (AMD EPYC, Intel Xeon).", "r²SCAN+rVV10 force constants in VASP, 4 runs (98 to 103 atoms): 681 to 1,129 s each on 16 vCPUs (AMD EPYC).", "r²SCAN+rVV10 elastic constants in VASP, 6 runs (98 to 103 atoms): 1,242 to 2,052 s each on 16 vCPUs (AMD EPYC).", "HSE06 levels in VASP, 4 runs (98 to 103 atoms): 487 to 690 s each on 16 vCPUs (AMD EPYC).", "r²SCAN optical spectrum in VASP, 4 runs (98 to 103 atoms): 943 to 1,563 s each on 16 vCPUs (AMD EPYC, Intel Xeon)."]}